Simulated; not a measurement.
{"subject": "Segregation of Ti to the coincidence interface of Ir(111) with Ta-terminated WC-type TaN(0001)", "series": ["Guests at the coincidence interface of Ir(111) with Ta-terminated WC-type TaN(0001), in which the guest changes", "Ti at the interfaces of Ir (fcc), in which the other material or the faces that meet changes"], "method": "Plane-wave PAW r²SCAN, at a cutoff of 570 eV, with no spin–orbit coupling, zero-point energy or entropy. The periodic cell has 187 sites and one guest for every 1.02 nm² of the interface, 10.9 Å from its images. Its size is fixed, and its second interface, whose atoms are held, is 13.4 Å away across the Ir. The learned potential PET-MAD proposed forms at the interface from 27 starts. r²SCAN relaxed 7 of those forms, mostly the likeliest to be lowest. The perfect crystal, in a cell of 108 sites, was searched likewise. The starts had the guest both on sites and in holes, and an atom that it replaces goes to the perfect crystal. A guest beside a vacancy wasn't tried, and a large one may lie lower there. Nor was it tried on the sites of the TaN or inside that, where it may lie lower. Relaxations ran to 0.015 eV/Å, looser than the program's default, on 4 k-points with a Gaussian smearing of 0.25 eV. Each energy is a single point on 25 k-points, at a smearing of 0.15 eV, with a search for lower electronic states, extrapolated to no smearing. In those the program solves a few k-points and interpolates to the rest, which isn't its default, and the search's trials take a coarser mesh. The other cells' meshes are about as dense. The other methods are such single points on r²SCAN's lowest structures, scaled to their own volume of Ir: PBEsol (480 eV, lengths × 0.9959) and RPBE (480 eV, lengths × 1.011). Neighbours are an element's atoms up to 1.25 times as far as its nearest. A segregation energy is a form's energy less that of the guest's lowest form in the perfect crystal, so a negative one means that the interface binds it. Whether the guest would dissolve or precipitate isn't tested.", "known_errors": "In our tests on 6 cases at interfaces, twice the area moved the lowest segregation energy by 0.04 eV on average (8% of the mean size, and at most 0.11 eV), and the change in the work of separation by 0.07 eV on average (8% of the mean size, and at most 0.18 eV). Harder searches on other potentials found a form over 0.05 eV lower, in the bulk or at the interface, in none of 20 random cases, and on the faces in 4 of 20. None of those tests had a compound wire or SiO2. ", "lab_check": "Too few measurements could be compared to pass or fail our segregation energies at interfaces. Against the only one, a loosely measured enthalpy at Al's interface with Al₂O₃, r²SCAN bound the guest too weakly, by 57% of the measured size.", "clean_interface": {"method": "r²SCAN", "surface_cells_of_wire_and_partner": [16, 13], "angle_between_their_shortest_lattice_vectors_deg": 13.9, "wire_strain_percent": 0, "partner_principal_strains_percent": [2.7, 2.7], "wire_thickness_A": 13.4, "partner_thickness_A": 10.9, "wire_atoms_in_a_full_layer": 16, "wire_atoms_added_at_the_interface": 0, "wires_outer_layers": [{"atoms": 16, "spacing_from_the_partners_first_layer_A": 2.27}], "pairs_across_the_interface": {"Ir-N": {"shortest_A": 3.61}, "Ir-Ta": {"shortest_A": 2.5, "within_3.73_A": {"pairs_per_nm2": 52.7, "mean_A": 3.01}}}, "work_of_separation_J_m2": 6.1, "work_of_parting_one_layer_within_the_wire_J_m2": 3.76, "found_by": "learned potentials' searches over translations and the number of the wire's atoms, with the lowest forms relaxed in r²SCAN. The orientation and termination were chosen, and the interface was kept sharp."}, "in_the_perfect_crystal": [{"form": "in place of Ir", "r²SCAN": {"site_without_the_guest": {"neighbours": "12 Ir at a mean 2.72 Å", "Voronoi_volume_A3": 14.2}, "guest_to_neighbours_A": {"Ir": [2.7, 2.7, 2.7, 2.7, 2.7, 2.7, 2.7, 2.71, 2.71, 2.71, 2.71, 2.71]}, "guest_Voronoi_volume_A3": 14.0, "largest_move_of_the_host_A": 0.03, "guest_Bader_charge_e": 1.62, "guest_Hirshfeld_moment_muB": 0.0}, "PBEsol": {"guest_Hirshfeld_moment_muB": 0.0}, "RPBE": {"guest_Hirshfeld_moment_muB": 0.0}}], "at_the_interface": [{"form": "in place of Ir, 3.4 Å from the plane", "such_places_per_nm2": 0.98, "r²SCAN": {"site_without_the_guest": {"neighbours": "12 Ir at a mean 2.73 Å", "Voronoi_volume_A3": 14.3}, "guest_to_neighbours_A": {"Ir": [2.69, 2.69, 2.69, 2.7, 2.7, 2.7, 2.74, 2.74, 2.74, 2.74, 2.74, 2.75]}, "guest_Voronoi_volume_A3": 14.2, "largest_move_of_the_host_A": 0.03, "guest_Bader_charge_e": 1.61, "guest_Hirshfeld_moment_muB": 0.0, "segregation_energy_eV": 0.13}, "PBEsol": {"guest_Hirshfeld_moment_muB": 0.0}, "RPBE": {"guest_Hirshfeld_moment_muB": 0.0}}, {"form": "in place of Ir, 3.4 Å from the plane", "such_places_per_nm2": 2.93, "r²SCAN": {"site_without_the_guest": {"neighbours": "12 Ir at a mean 2.73 Å", "Voronoi_volume_A3": 14.4}, "guest_to_neighbours_A": {"Ir": [2.66, 2.68, 2.69, 2.69, 2.71, 2.71, 2.71, 2.72, 2.74, 2.75, 2.79, 2.84]}, "guest_Voronoi_volume_A3": 14.3, "largest_move_of_the_host_A": 0.04, "guest_Bader_charge_e": 1.61, "guest_Hirshfeld_moment_muB": 0.0, "segregation_energy_eV": 0.19}}, {"form": "in place of Ir, 3.4 Å from the plane", "such_places_per_nm2": 2.93, "r²SCAN": {"site_without_the_guest": {"neighbours": "12 Ir at a mean 2.72 Å", "Voronoi_volume_A3": 14.3}, "guest_to_neighbours_A": {"Ir": [2.63, 2.68, 2.69, 2.69, 2.7, 2.7, 2.72, 2.72, 2.75, 2.76, 2.77, 2.84]}, "guest_Voronoi_volume_A3": 14.2, "largest_move_of_the_host_A": 0.07, "guest_Bader_charge_e": 1.61, "guest_Hirshfeld_moment_muB": 0.0, "segregation_energy_eV": 0.25}}, {"form": "in place of Ir, 3.4 Å from the plane", "such_places_per_nm2": 2.93, "r²SCAN": {"site_without_the_guest": {"neighbours": "12 Ir at a mean 2.73 Å", "Voronoi_volume_A3": 14.4}, "guest_to_neighbours_A": {"Ir": [2.68, 2.69, 2.7, 2.7, 2.7, 2.71, 2.73, 2.74, 2.74, 2.74, 2.76, 2.79]}, "guest_Voronoi_volume_A3": 14.3, "largest_move_of_the_host_A": 0.05, "guest_Bader_charge_e": 1.61, "guest_Hirshfeld_moment_muB": 0.0, "segregation_energy_eV": 0.25}}, {"form": "in place of Ir, 3.4 Å from the plane", "such_places_per_nm2": 2.93, "r²SCAN": {"site_without_the_guest": {"neighbours": "12 Ir at a mean 2.74 Å", "Voronoi_volume_A3": 14.6}, "guest_to_neighbours_A": {"Ir": [2.67, 2.69, 2.71, 2.71, 2.72, 2.72, 2.74, 2.74, 2.75, 2.77, 2.79, 2.83]}, "guest_Voronoi_volume_A3": 14.5, "largest_move_of_the_host_A": 0.04, "guest_Bader_charge_e": 1.61, "guest_Hirshfeld_moment_muB": 0.0, "segregation_energy_eV": 0.27}}, {"form": "in place of Ir, 3.5 Å from the plane (the tightest site)", "such_places_per_nm2": 2.93, "r²SCAN": {"site_without_the_guest": {"neighbours": "12 Ir at a mean 2.71 Å", "Voronoi_volume_A3": 14.1}, "guest_to_neighbours_A": {"Ir": [2.63, 2.64, 2.69, 2.69, 2.69, 2.7, 2.71, 2.71, 2.74, 2.74, 2.75, 2.76]}, "guest_Voronoi_volume_A3": 14.0, "largest_move_of_the_host_A": 0.04, "guest_Bader_charge_e": 1.6, "guest_Hirshfeld_moment_muB": 0.0, "segregation_energy_eV": 0.31}}, {"form": "in place of Ir, 1.2 Å from the plane (the roomiest site)", "such_places_per_nm2": 2.93, "r²SCAN": {"site_without_the_guest": {"neighbours": "2 Ta at a mean 2.80 Å and 9 Ir at a mean 2.74 Å", "Voronoi_volume_A3": 15.0}, "guest_to_neighbours_A": {"Ir": [2.55, 2.6, 2.61, 2.66, 2.67, 2.68, 2.73, 2.78, 2.92], "Ta": [2.71, 3.24, 3.24]}, "guest_Voronoi_volume_A3": 14.8, "largest_move_of_the_host_A": 0.19, "guest_Bader_charge_e": 1.48, "guest_Hirshfeld_moment_muB": 0.0, "segregation_energy_eV": 1.29}}], "lowest_form": {"segregation_energy_eV": {"r²SCAN": 0.13, "PBEsol": 0.11, "RPBE": 0.12}, "agreement": "The methods agree on the sign. In r²SCAN, PBEsol and RPBE the guest prefers the bulk. They span 0.02 eV, or 15% of the largest."}, "cohesion": {"method": "The cell is parted between its two materials by 13 Å of vacuum, with a dipole correction, and relaxed. The change in the work of separation is the guest's energy on the faces less that in its lowest form at the interface (Rice and Wang's measure), so a positive one strengthens it and a negative one embrittles it. This is ideal brittle parting, with no plasticity, and it matters only as far as the guest gathers there. r²SCAN relaxed 3 of the potential's forms on the faces. The two materials stay joined at the cell's second interface.", "lab_check": "This sort missed its lab check, of the sign of a guest's effect on adhesion. With the guest in the lowest form that counted on either face, r²SCAN (in some cases r²SCAN+rVV10) had the right sign in 12 of 13 cases where it lowers a measured adhesion, and in 6 of 11 where it raises one (3 of 11 before we found values on oxides' faces unsound, and stopped counting them). With the guest kept on the wire's face those were 9 of 13 and 9 of 11. Most of the measurements are loose, and a bare face can be far more reactive than a real one.", "doubts": ["Some of these results are doubtful; see the notes after them."], "with_the_guest_on_the_face_of_the_wire": {"form": "in place of Ir, 2.1 Å beneath the outermost plane of the face of Ir", "r²SCAN": {"site_without_the_guest": {"neighbours": "12 Ir at a mean 2.71 Å", "Voronoi_volume_A3": 14.0}, "guest_to_neighbours_A": {"Ir": [2.61, 2.61, 2.61, 2.7, 2.7, 2.7, 2.7, 2.7, 2.7, 2.76, 2.76, 2.77]}, "guest_Voronoi_volume_A3": 13.8, "largest_move_of_the_host_A": 0.03, "guest_Bader_charge_e": 1.62, "guest_Hirshfeld_moment_muB": 0.0, "change_in_work_function_eV": -0.05, "segregation_energy_eV": -0.27}, "PBEsol": {"guest_Hirshfeld_moment_muB": 0.0}, "RPBE": {"guest_Hirshfeld_moment_muB": 0.0}, "change_in_work_of_separation_eV_per_guest": {"r²SCAN": -0.41, "PBEsol": -0.34, "RPBE": -0.36}}, "with_the_guest_on_the_face_of_the_other_material": {"form": "added, 2.0 Å beyond the outermost plane of the face of TaN", "r²SCAN": {"guest_to_neighbours_A": {"Ta": [2.72, 2.72, 2.72]}, "largest_move_of_the_host_A": 0.04, "guest_Bader_charge_e": 0.46, "guest_Hirshfeld_moment_muB": 1.69, "change_in_work_function_eV": -0.94}, "PBEsol": {"guest_Hirshfeld_moment_muB": 1.53}, "RPBE": {"guest_Hirshfeld_moment_muB": 1.58}}, "notes_on_the_results": {"doubts": ["In r²SCAN, on the faces, the cell without the guest is magnetic, which may be an artefact.", "The clean Ir parts more easily within itself, so this isn't where the joint would break, and its own atoms may also gain by staying on the other face."]}}, "structure": {"about": "The lowest form at the interface, relaxed in r²SCAN, in Å, from the guest outwards. The interface is normal to z.", "cell": [[10.875, 0.0, 0.0], [-5.437, 9.418, 0.0], [-5.437, 3.139, 24.319]], "atoms": "Ti 0.00 0.00 0.00; Ir -1.37 2.31 -0.05; Ir -1.31 -2.34 -0.05; Ir 2.69 0.03 -0.05; Ir 1.38 -2.32 -0.07; Ir -2.70 -0.03 -0.07; Ir 1.32 2.36 -0.07; Ir 0.01 -1.56 -2.25; Ir 1.34 0.79 -2.25; Ir -1.35 0.77 -2.25; Ir 1.37 -0.76 2.25; Ir -1.34 -0.80 2.25; Ir -0.02 1.57 2.25; Ir 2.68 1.68 2.19; Ir -2.79 1.48 2.19; Ir 0.11 -3.16 2.19; Ir 2.73 -1.56 -2.25; Ir -2.72 -1.59 -2.26; Ir -0.01 3.15 -2.25; Ta 0.00 0.00 4.47; Ir -2.70 -3.06 2.25; Ir -1.30 3.87 2.24; Ir 4.00 -0.81 2.25; Ir 0.05 -4.69 -0.11; Ir -4.08 2.30 -0.11; Ir 4.04 2.39 -0.11; Ir -4.07 -2.34 -0.02; Ir 0.01 4.70 -0.02; Ir 4.07 -2.36 -0.02; Ir -1.37 -0.79 -4.45; Ir 1.37 -0.79 -4.45; Ir 0.00 1.58 -4.45; Ir -1.35 -3.92 -2.28; Ir 4.07 0.79 -2.28; Ir -2.72 3.13 -2.28; Ir 1.38 -3.91 -2.29; Ir -4.08 0.76 -2.29; Ir 2.70 3.15 -2.29; Ir 2.76 -3.27 2.28; Ir 1.45 4.03 2.28; Ir -4.21 -0.76 2.28; Ta -2.89 -0.77 4.49; Ta 2.11 -2.11 4.49; Ta 0.77 2.89 4.49; Ir 5.40 -0.01 -0.06; Ir -2.71 -4.67 -0.06; Ir -2.69 4.68 -0.06; Ta -0.93 -2.94 4.48; Ta -2.08 2.28 4.47; Ta 3.02 0.67 4.48; Ir -2.72 1.60 -4.50; Ir 2.75 1.56 -4.51; Ir -0.02 -3.16 -4.51; Ir -4.05 3.83 2.06; Ir 5.44 -1.57 -2.25; Ir 4.08 -3.92 -2.24; Ir -4.07 -0.79 -4.48; Ir 1.36 3.92 -4.48; Ir 2.72 -3.13 -4.49; Ir -5.53 1.59 2.06; Ir 4.09 -0.80 -4.49; Ir -1.35 3.95 -4.49; Ir -2.74 -3.15 -4.49; N 0.40 -1.69 5.92; N -1.66 0.50 5.92; N 1.26 1.19 5.92; Ir 0.00 0.00 -6.61; Ir -5.44 3.14 -2.30; Ir 5.44 -3.14 2.37; Ta -4.89 1.41 4.47; N -0.83 3.41 5.97; N -2.54 -2.43 5.97; N 3.37 -0.98 5.97; Ta -3.82 -3.68 4.51; Ta 5.10 -1.47 4.51; Ta -1.28 5.15 4.51; Ir -2.70 0.05 -6.68; Ir 1.31 -2.37 -6.68; Ir 1.40 2.31 -6.68; Ir -5.42 1.56 -4.50; Ir -1.41 -2.37 -6.68; Ir 2.76 -0.04 -6.68; Ir -1.34 2.41 -6.68; Ir -4.08 3.94 -4.50; Ta 0.00 0.00 7.34; N -3.75 2.69 5.93; N 2.50 -3.83 5.96; N -4.57 -0.25 5.96; N 2.06 4.08 5.96; Ta -4.22 4.48 4.47; Ir 5.44 -3.14 -4.50; Ta 2.08 -2.17 7.36; Ta -2.92 -0.72 7.36; Ta 0.84 2.89 7.36; Ta -0.85 -2.90 7.35; Ta -2.09 2.19 7.35; Ta 2.94 0.72 7.35; Ir -6.73 4.00 2.06; Ir 6.79 -3.92 -2.25; Ir -0.03 -4.72 -6.71; Ir -4.07 2.39 -6.71; Ir 4.07 -2.37 -6.72; Ir 4.10 2.33 -6.71; Ir 2.69 -4.69 -6.71; Ir 5.47 0.01 -6.71; N 5.44 -3.14 5.99; Ir -1.27 0.86 -8.82; Ir -0.11 -1.53 -8.82; Ir 1.38 0.67 -8.82; N 0.41 -1.69 8.78; N -1.67 0.49 8.78; N 1.26 1.20 8.78; Ta -5.01 1.45 7.35; Ta -3.77 -3.63 7.37; Ta 5.03 -1.45 7.37; Ta -1.26 5.08 7.37; Ir -6.81 3.92 -4.50; N -6.67 1.90 5.93; Ta -7.21 3.53 4.47; N -2.51 -2.41 8.79; N 3.35 -0.97 8.79; N -0.84 3.38 8.79; Ir -2.78 -1.47 -8.95; Ir 2.66 -1.67 -8.95; Ir 0.12 3.14 -8.95; Ta -4.19 4.35 7.35; N -5.89 4.82 5.93; Ir 6.79 -2.34 -6.72; Ir 5.46 -4.71 -6.72; Ir -3.94 0.89 -9.03; Ir 1.20 -3.86 -9.03; Ir 2.75 2.97 -9.03; N -4.59 -0.23 8.79; N -3.76 2.67 8.79; Ir -1.49 -3.95 -9.01; Ir -2.67 3.26 -9.01; Ir 4.16 0.68 -9.01; Ta 0.00 0.00 10.22; Ir 5.43 -1.61 -9.01; Ir 4.12 -3.91 -9.01; Ta -2.92 -0.72 10.22; Ta 2.08 -2.17 10.22; Ta 0.84 2.89 10.22; Ta -0.85 -2.90 10.22; Ta -2.09 2.19 10.22; Ta 2.94 0.72 10.22; N 5.44 -3.14 8.79; N -2.94 5.56 8.79; Ta -7.11 3.61 7.35; Ir -5.44 3.14 -9.09; N -6.68 1.93 8.79; Ta -1.78 0.39 -11.22; Ta 0.56 -1.74 -11.22; Ta 1.23 1.35 -11.22; Ta -1.26 5.08 10.21; Ta -5.01 1.45 10.23; Ir 8.15 -4.74 -6.71; N -5.86 4.83 8.79; Ta 3.36 -0.85 -11.22; N -1.67 0.50 11.64; N 0.40 -1.69 11.64; N 1.26 1.20 11.64; Ta -5.85 -1.45 10.21; Ta -4.19 4.35 10.23; Ir 6.76 -3.89 -9.01; N -2.54 -2.43 11.61; N 3.37 -0.98 11.61; N -0.83 3.41 11.61; Ta 2.56 -3.92 -11.23; Ta -3.83 2.60 -11.25; Ta -0.33 -4.61 -11.25; Ta 4.16 2.02 -11.25; N -4.57 -0.25 11.61; N -3.75 2.70 11.65; Ta 6.20 -0.25 -11.23; Ta 5.44 -3.14 -11.24; Ta -7.11 3.61 10.23; N -8.78 4.09 8.79; N 5.44 -3.14 11.59; N -2.93 5.59 11.61; Ta 4.50 -6.08 -11.22; N -6.66 1.90 11.65; N -5.90 4.82 11.65; Ta 8.45 -2.49 -11.22; Ta 7.55 -5.25 -11.23; Ta -9.20 5.79 10.21; N -8.81 4.09 11.61"}, "run_times": ["relaxations with the learned potential PET-MAD, which propose the guest's sites, 3 runs (108 to 187 atoms): 190 to 264 s each on 16 vCPUs (AMD EPYC, Intel Xeon).", "r²SCAN relaxation, 4 runs (108 to 109 atoms): 135 to 568 s each on 8 vCPUs (AMD EPYC).", "r²SCAN single point, with a search for lower electronic states, in the DFT code (108 atoms): 302 s on 16 vCPUs (AMD EPYC).", "r²SCAN single point, with a search for lower electronic states, in the DFT code, 2 runs (108 to 187 atoms): 42 to 296 s each on one H200.", "PBEsol stresses of the perfect crystal, for its lattice, in the DFT code (1 atoms): 5 s on 16 vCPUs (AMD EPYC).", "PBEsol single point, with a search for lower electronic states, in the DFT code, 2 runs (108 to 187 atoms): 157 to 2,154 s each on 16 vCPUs (AMD EPYC, Intel Xeon).", "PBEsol single point, with a search for lower electronic states, in the DFT code, 3 runs (108 to 187 atoms): 21 to 55 s each on one H200.", "RPBE stresses of the perfect crystal, for its lattice, in the DFT code (1 atoms): 5 s on 16 vCPUs (AMD EPYC).", "RPBE single point, with a search for lower electronic states, in the DFT code, 2 runs (108 to 187 atoms): 113 to 1,288 s each on 16 vCPUs (AMD EPYC).", "RPBE single point, with a search for lower electronic states, in the DFT code, 3 runs (108 to 187 atoms): 22 to 76 s each on one H200.", "r²SCAN relaxation, 9 runs (187 atoms): 407 to 900 s each on 16 vCPUs (AMD EPYC, Intel Xeon, Intel Xeon 6975P-C).", "r²SCAN single point, with a search for lower electronic states, in the DFT code, 8 runs (187 atoms): 1,323 to 2,278 s each on 32 vCPUs (AMD EPYC, Intel Xeon).", "r²SCAN relaxation (187 atoms): 54 s on one H200.", "r²SCAN relaxation, 4 runs (187 to 188 atoms): 1,026 to 3,007 s each on 32 vCPUs (AMD EPYC, Intel Xeon).", "r²SCAN single point, with a search for lower electronic states, in the DFT code, 2 runs (187 to 188 atoms): 310 to 689 s each on one H100.", "PBEsol single point, with a search for lower electronic states, in the DFT code, 2 runs (187 to 188 atoms): 50 to 60 s each on one H100.", "RPBE single point, with a search for lower electronic states, in the DFT code, 2 runs (187 to 188 atoms): 69 to 94 s each on one H100."]}